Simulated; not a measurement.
{"formula": "AlSb", "space_group": "F-43m", "property": "sound speeds, the Debye temperature, and rough estimates of the thermal conductivity", "method": {"name": "Christoffel's equation for sound, starting from the crystal as relaxed in revPBE+D3", "program": "dft", "run_in": "revPBE+D3", "by_quantity": ["Debye temperature, longitudinal speed of sound, transverse speed of sound: revPBE+D3, from the elastic constants"], "in_general": "The elastic constants, from strained cells in the ground state's own method, give the speeds and the Debye temperature. Cahill's model gives the conductivity of a glass, and Slack's formula a rough one for the crystal, with no scattering calculated and the anharmonicity guessed from Poisson's ratio. In our test on 51 measured crystals, with r²SCAN's elastic constants, Slack's was typically off by a factor of 2.6, either way. The ground state's own program gives the stresses. Our own scripts fit the elastic constants to them, and apply the published formulas."}, "structure": {"cell": {"a": 6.118}, "sites": [["Al", "4a", 0, 0, 0], ["Sb", "4c", 0.25, 0.25, 0.25]], "relaxed_in": "revPBE+D3", "starting_structure": "a measured one from the Crystallography Open Database"}, "values": {"longitudinal_sound_speed_of_a_polycrystal_in_km/s": 4.72, "shear_sound_speed_of_a_polycrystal_in_km/s": 2.62, "Debye_mean_of_the_sound_speeds_in_km/s": 2.9, "highest_sound_speed_in_any_direction_in_km/s": 5.01, "lowest_sound_speed_in_any_direction_in_km/s": 2.15, "acoustic_impedance_of_a_polycrystal_in_MRayl": 20.4, "Debye_temperature_from_the_elastic_constants_in_K": 282, "least_lattice_thermal_conductivity_at_300_K_by_Cahill's_model_in_W/(m_K)": 0.56, "lattice_thermal_conductivity_at_300_K_by_Slack's_formula_in_W/(m_K)": 12.6}, "notes_on_the_results": {"notes": ["Sound, from the elastic constants by the DFT code's revPBE+D3: in a polycrystal 4.72 km/s lengthwise and 2.62 in shear, from a bulk modulus of 56.7 GPa, a shear modulus of 29.7 GPa and a density of 4.31 g/cm³. Its acoustic impedance is 20.4 MRayl.", "The three waves' speeds in km/s are 4.39, 3.00 and 3.00 along a. Over all directions they range from 2.15 to 5.01.", "Debye temperature: 282 K, from a mean speed of 2.90 km/s, which is over the single crystal's directions and weights the slowest waves most.", "Cahill's model gives 0.56 W/(m K) at 300 K for the conductivity that its lattice would have as a glass, which is roughly the least that it could have.", "Slack's formula gives 13 W/(m K) at 300 K, for 2 atoms in the primitive cell and a Grüneisen parameter of 1.64, which is only guessed from Poisson's ratio, 0.28. No scattering of phonons was calculated."]}, "run_times": {"this_calculation": ["revPBE+D3 relaxation in a fixed cell for the elastic constants, 2 runs (2 atoms, 7×7×7 k-mesh, 3 steps): 3 to 4 s each on 4 vCPUs (Intel Xeon)."]}}